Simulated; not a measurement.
{"formula": "Sr2Ag4Zn3", "space_group": "Fmmm", "property": "optical response and colour of a metal", "method": {"name": "r²SCAN", "program": "dft", "known_error": "In our tests on 21 metals, its reflectance near 633 nm missed the measured one by 4 percentage points in the median, but by 19 to 28 in copper, TiN and AuAl₂, and in an earlier test by 38 in VN."}, "notes": ["The spectrum is that of independent particles, without local fields or spin–orbit coupling. The free electrons' damping isn't calculated, but taken as 0.1 eV. The transitions between bands are smeared by 0.1 eV, and their lifetimes, which would smooth peaks and dips, are left out.", "A reflectance is a flat surface's at normal incidence, and the colour is that of its mirror reflection in daylight. They and ε are means over polarisations. The film is free-standing and has that mean ε, and the sunlight is AM1.5G. The sphere is far smaller than the wavelength, and a value for a range is a mean over photon energy.", "r²SCAN puts the filled d bands of Ag too high, so any transitions from them begin too low, in a true metal by some tenths of an eV.", "The lowest plasmon is taken as the first energy at which ε₁ rises through zero with an ε₂ under 2, or under 5 if that zero is sharp. The strongest peak of energy loss can lie far higher. Over 8 eV ε₁ often grazes zero, so the plasmon can be many eV wide, and another zero could have counted. Its energy hasn't been tested against measurement."], "structure": {"cell": {"a": 5.474, "b": 9.847, "c": 14.095}, "sites": [["Sr", "8i", 0, 0, 0.3604], ["Ag", "16m", 0, 0.1789, 0.1624], ["Zn", "4a", 0, 0, 0], ["Zn", "8e", 0.25, 0.25, 0]], "relaxed_in": "r²SCAN", "starting_structure": "a calculated one from the Alexandria database"}, "values": {"unscreened_plasma_energy_of_free_electrons_eV": 4.82, "least_unscreened_plasma_energy_over_polarisations_eV": 4.59, "polarisation_of_plasmon_and_onset": "along c", "lowest_plasmon_eV": 9.04, "interband_onset_eV": null, "reflectance_percent": {"450 nm": 66, "550 nm": 71, "633 nm": 77, "650 nm": 77}, "permittivity_at_633_nm": {"ε1": -15, "ε2": 9.4}, "interband_ε2": {"0.5 eV": 108, "0.75 eV": 51, "1 eV": 32, "1.25 eV": 26, "1.5 eV": 19, "2 eV": 8.6, "3 eV": 4.8, "5 eV": 4.3}, "plasmonic_quality_−ε1/ε2_at_633_nm": 1.6, "colour_CIELAB": {"L*": 88, "a*": 2, "b*": 5, "C*": 5}, "sunlight_absorbed_by_an_opaque_piece_percent": 24, "daylight_through_a_10_nm_film_percent": 38, "width_of_hyperbolic_range_eV": 0.0, "absorption_of_a_small_sphere_in_water_um2_per_um3": {"400 to 700 nm": 27, "700 to 1350 nm": 3.5}, "mean_interband_ε2_from_800_to_2500_nm": 40}, "ground_state": {"method": "r²SCAN", "program": "dft", "energy_above_hull_meV_per_atom": 78, "magnetic_order": "none"}, "notes_on_the_results": {"notes": ["The free electrons' plasma energy is 4.82 eV (4.7 along a, 4.6 along b and 5.2 along c). The plasmon is given for light polarised along c, where the crystal conducts best. That polarisation's ε₁ first rises through zero at 4.35 eV, but with an ε₂ of 2.4 that is too damped to count as a plasmon. With such a loss a zero counts only if its width is under a fifth of its energy, and this one's width is 1.01 eV. The lowest zero that is sharp, or has little loss, is the plasmon at 9.04 eV.", "Up to 8 eV, the mean ε₂ of the transitions between bands has a local peak of 4.3 at 5.0 eV. For light polarised along c, the ε₂ of the transitions between bands is already over 1 at 0.3 eV, the lowest energy that is looked at, so no onset is given. A clear window, in which it stays under 1 just above the plasmon, is looked for only where the plasmon lies under 5 eV.", "At 633 nm, by axis, ε is −12 + 10i along a, −12 + 10i along b and −19 + 8.0i along c. Depending on the polarisation, it reflects 73% along a, 73% along b and 85% along c, a contrast of 12 points.", "Between 0.5 and 5 eV, a small sphere of it in water absorbs with its most prominent peak at 3.84 eV, where its cross-section for each volume is 124 μm² per μm³ and ε is −2.6 + 2.0i for the polarisation that absorbs most. The sphere's plasmon needs ε₁ near −3.5 and a small ε₂.", "From 7.08 eV to 7.69 eV, ε₁ is negative for one polarisation and positive for another, and that is the widest of several such stretches. But to count as hyperbolic it has to be larger in size than ε₂ in both, and no such range is 0.05 eV wide. Within that stretch it comes nearest at 7.36 eV, where ε is −0.35 + 2.0i along a, 0.19 + 2.3i along b and −0.56 + 2.1i along c."]}, "run_times": {"this_property": ["r²SCAN single point with independent-particle optics (9 atoms, 324 k-points, 132 bands, k·p interpolation between the k-points): 2.4 min on 4 vCPUs (AMD EPYC)."]}}